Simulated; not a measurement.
{"formula": "Rb3VF6", "space_group": "C2/m", "property": "orbital make-up of the electronic states", "method": {"name": "r²SCAN+U (U = 1 eV on V), with Löwdin's projections of the states", "program": "our DFT code", "known_error": "In our tests on eleven compounds of Cr to Ni, VASP's U, which acts on other orbitals than our DFT code's, gave the d states 1 to 9 points more of the valence edge, in one made the lowest empty state another band's, and moved the d states' centre up by up to 0.4 eV and the anion's p down by up to 0.6 in the five where those were compared, while another choice of orbitals often changes a share by 10 to 60% of itself."}, "notes": ["Our DFT code projects the states on free atoms' orbitals, made orthogonal by Löwdin's method, and our own script averages over energy, so counts and shares are approximate.", "A shell's centre is the mean energy of the middle 80% of its filled states, over all its element's atoms, and its marks are the means around their 10% and 90% points. Its count includes its share of the bonds, so a formally empty shell has one too.", "What a shell has below the lowest energy that is counted, as in the 2s bands of N, O and F, is left out, so its count can be short.", "Energies are from the valence-band top, and states are counted down to −12 eV, or −17 for Rb 4p. A shell may have gaps between its marks, so its centre is a mean and needn't be a level. Weight in a distant band can pull a mark far out, and the centre too.", "The U lowers the filled states of the shell that it acts on and raises the empty ones, so these figures depend on its size.", "The shares of the highest filled and the lowest empty state are means over any states that are degenerate with them. Those within 0.3 eV can differ, since a flatter band nearby can outweigh that state.", "The rest of the states lies in shells that aren't named, such as most elements' outer s, or in no orbital, as between the atoms. Most metals' empty p shells aren't projected on, so their neighbours' counts and shares take in part of that weight.", "These states are calculated without spin–orbit coupling, which would split Rb 4p.", "The remaining notes are on the crystal's structure and ground state.", "In our tests on five chlorides and bromides, the gap in r²SCAN with a U was up to 1.5 eV too narrow. We have tested no fluoride, whose gap may be several eV too narrow.", "r²SCAN+U can choose the wrong magnetic order, or give one to a crystal that really has none.", "With a U, an order of the d orbitals can distort a crystal far more than it really does."], "caution": "The crystal's structure or ground state is in some doubt; see the notes after the results.", "structure": {"cell": {"a": 10.83, "b": 6.266, "c": 6.544, "beta": 123.47}, "sites": [["Rb", "2a", 0, 0, 0], ["Rb", "4i", 0.2405, 0, 0.732], ["V", "2d", 0, 0.5, 0.5], ["F", "4i", 0.2973, 0, 0.2128], ["F", "8j", 0.0514, 0.2805, 0.3477]], "relaxed_in": "r²SCAN+U (U = 1 eV on V)", "starting_structure": "a calculated one from the Materials Cloud three-dimensional crystals database, as copied in the data set Massive Atomic Diversity"}, "values": {"filled_shells": {"Rb 4p": {"electrons_per_atom": 6.0, "centre_eV": -10.46, "lower_mark_eV": -10.7, "upper_mark_eV": -10.1}, "V 3d": {"electrons_per_atom": 2.9, "centre_eV": -2.35, "lower_mark_eV": -5.5, "upper_mark_eV": 0.0}, "F 2p": {"electrons_per_atom": 5.7, "centre_eV": -4.51, "lower_mark_eV": -5.5, "upper_mark_eV": -3.7}}, "shares_within_0.3_eV_of_the_valence_band_top_percent": {"V 3d": 80, "F 2p": 18, "the rest": 2}, "shares_within_0.3_eV_of_the_conduction_band_bottom_percent": {"V 3d": 88, "F 2p": 10, "the rest": 2}, "shares_of_the_highest_filled_state_percent": {"V 3d": 80, "F 2p": 19, "the rest": 1}, "shares_of_the_lowest_empty_state_percent": {"V 3d": 87, "F 2p": 10, "the rest": 2}, "other_spins_edge_below_the_valence_band_top_eV": 3.53, "other_spins_edge_above_the_conduction_band_bottom_eV": 1.25, "top_and_bottom_have_opposite_spins": false}, "ground_state": {"method": "r²SCAN+U", "program": "our DFT code", "energy_above_hull_meV_per_atom": 0, "magnetic_order": "ferromagnetic", "kind_of_order_is_decided_in_this_method": false}, "notes_on_the_results": {"notes": ["The highest energy at which Rb 4p holds most of the states is −10.08 eV, and the next band begins 4.20 eV above that.", "The remaining notes are on the crystal's structure and ground state.", "The crystal's relaxation moved far from the starting structure.", "The crystal's relaxation began in space group Fm-3m with 10 atoms in the primitive cell, and didn't keep that symmetry.", "The magnetic order is undecided, since the lowest states are too close to rank with confidence.", "The electrons with a U may settle in several states, and this is the lowest that a search found in this cell."]}, "run_times": {"this_property": ["Our DFT code, r²SCAN+U single point with density of states (10 atoms, 5×5×5 k-mesh, 1,210-point k-mesh for the density of states, spin-polarised): 40 s on 16 vCPUs (AMD EPYC)."]}}